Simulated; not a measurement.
{"material": "amorphous HfTiO₄ on InGaAs₂", "family": "amorphous insulators on silicon, germanium and other cubic channels", "design": {"channel": "InGaAs2", "host": "Ti", "guest": "Hf", "share": 0.5, "nitrogen": 0}, "what": "one cell of amorphous HfTiO₄", "formula": "Hf17Ti17O68", "method": "Quenched from the melt with the learned potential PET-MAD, which also gave the vibrations, and relaxed with its cell in r²SCAN (our DFT code). The gap with vibrations is from one snapshot, so its difference from the gap at rest is noisy. A gap is at Γ. It passes over one filled level for every 20 anions, and up to as many empty ones that are spread over fewer than ten atoms. The optical permittivity is from r²SCAN in VASP.", "check_against_measurements": {"summary": "This method failed its check, against internal photoemission from one group on 12 channels and photoemission from seven groups on silicon. Between channels, a change in the insulator's conduction edge over the channel's valence edge was 0.68 eV off (root mean square), where 0.5 was allowed and predicting no change gives 0.70. A change of insulator was 0.69 eV off for electrons, against 0.64, and 0.87 for holes, against 0.92. Without silica, both were about twice as far off as predicting no change. Against internal photoemission, the conduction edges of insulators other than silica lay 0.5 eV too low on silicon, on average, and 0.5 eV too high on germanium. Barriers for holes were 0.7 eV too high on average, and Al₂O₃'s and HfO₂'s on silicon 0.9 to 2.3 eV too high. Nine of the alloy channels weren't compared, SiGe among them. The channel's gap, which the barrier for electrons subtracts, is unchecked, as are the density, the permittivity and the bonds.", "properties": {}}, "caveats": ["By our own rule, a cell is partly crystallised if its cations' strongest Bragg peak is over half a perfect crystal's. Glassy ones have 0.15 to 0.4 of it, and some lie between.", "The hybrid's gaps of these glasses can miss those of real films by about 2 eV either way. Silica's is 9.9 eV against a measured 8.9 (Afanas'ev and Stesmans, 2000)."], "quench_ps": 14.1, "partly_crystallised": false, "density_g_cm3": 6.179, "optical_permittivity_zz": 4.331, "gap_ev": {"r2scan": 3.6, "hse06": 4.717, "dielectric_dependent_pbe0": 5.299, "dielectric_dependent_pbe0_with_vibrations": 5.129}, "cations": {"Hf": {"anions_around": 6.529, "median_bond_angstrom": 2.11}, "Ti": {"anions_around": 5.353, "median_bond_angstrom": 1.921}}, "largest_force_left_ev_angstrom": 0.048, "structure_from_learned_potential": {"lattice_angstrom": [[11.015, 0.0, 0.0], [0.0, 11.015, 0.0], [0.0, 0.0, 11.015]], "sites_fractional": [["O", 0.7298, 0.4242, 0.1016], ["O", 0.9467, 0.5134, 0.0144], ["O", 0.3238, 0.1962, 0.12], ["O", 0.1867, 0.5638, 0.4097], ["Ti", 0.1331, 0.5199, 0.2634], ["Ti", 0.3664, 0.68, 0.7596], ["O", 0.2612, 0.2134, 0.5517], ["Ti", 0.5536, 0.4693, 0.7136], ["O", 0.735, 0.5067, 0.7038], ["O", 0.829, 0.8205, 0.2145], ["Hf", 0.3441, 0.6366, 0.4593], ["O", 0.4076, 0.8091, 0.8568], ["Ti", 0.1573, 0.1266, 0.1366], ["O", 0.2088, 0.0406, 0.9841], ["O", 0.9988, 0.4288, 0.2443], ["Hf", 0.4399, 0.2847, 0.5241], ["Hf", 0.4039, 0.3831, 0.1176], ["Ti", 0.4504, 0.99, 0.6446], ["O", 0.2604, 0.4423, 0.2013], ["Hf", 0.1538, 0.8468, 0.5282], ["O", 0.2699, 0.7874, 0.3782], ["Ti", 0.7458, 0.0732, 0.2403], ["O", 0.1189, 0.0325, 0.5033], ["Hf", 0.4633, 0.0966, 0.2198], ["O", 0.5688, 0.7556, 0.1099], ["O", 0.1913, 0.4842, 0.6698], ["O", 0.0168, 0.1433, 0.7336], ["O", 0.2983, 0.7274, 0.6089], ["O", 0.426, 0.4743, 0.4505], ["O", 0.0654, 0.9685, 0.1643], ["O", 0.4218, 0.3571, 0.6914], ["O", 0.8516, 0.0332, 0.3534], ["O", 0.7611, 0.1365, 0.8309], ["Hf", 0.2759, 0.4005, 0.8103], ["O", 0.9562, 0.4948, 0.5279], ["O", 0.2959, 0.0006, 0.2651], ["O", 0.6119, 0.8995, 0.9057], ["O", 0.7896, 0.0184, 0.0701], ["O", 0.6739, 0.6038, 0.2484], ["O", 0.8142, 0.2225, 0.1887], ["Ti", 0.6464, 0.256, 0.9331], ["Ti", 0.5869, 0.5219, 0.389], ["Hf", 0.3633, 0.1471, 0.9306], ["Hf", 0.1989, 0.8384, 0.2195], ["O", 0.3365, 0.017, 0.7833], ["O", 0.556, 0.8681, 0.6145], ["O", 0.5084, 0.1291, 0.5902], ["Ti", 0.0391, 0.5373, 0.6598], ["O", 0.9645, 0.6325, 0.8137], ["Hf", 0.9227, 0.3503, 0.1023], ["Ti", 0.7407, 0.9929, 0.9074], ["O", 0.6221, 0.4004, 0.8607], ["O", 0.3178, 0.9672, 0.5509], ["O", 0.8332, 0.3161, 0.9249], ["O", 0.306, 0.8221, 0.0687], ["O", 0.5232, 0.6326, 0.6565], ["O", 0.875, 0.8972, 0.8897], ["O", 0.5098, 0.6885, 0.3831], ["Ti", 0.4838, 0.8531, 0.0082], ["Hf", 0.8199, 0.4987, 0.8687], ["O", 0.5396, 0.1542, 0.8688], ["O", 0.3936, 0.1904, 0.3643], ["O", 0.7225, 0.6276, 0.9535], ["Hf", 0.0909, 0.6175, 0.9718], ["O", 0.1253, 0.9108, 0.7326], ["O", 0.7382, 0.8159, 0.4431], ["O", 0.6979, 0.593, 0.4926], ["O", 0.958, 0.4084, 0.7567], ["Hf", 0.9502, 0.8056, 0.734], ["Ti", 0.658, 0.7371, 0.5903], ["O", 0.9395, 0.8979, 0.5702], ["O", 0.6248, 0.1715, 0.3064], ["O", 0.3886, 0.3284, 0.9445], ["O", 0.8227, 0.2618, 0.6156], ["O", 0.5267, 0.4045, 0.2595], ["O", 0.6003, 0.9612, 0.2444], ["Ti", 0.894, 0.2433, 0.7585], ["O", 0.4859, 0.5304, 0.0546], ["O", 0.0573, 0.707, 0.6157], ["Hf", 0.2267, 0.8779, 0.8961], ["O", 0.0527, 0.226, 0.068], ["Ti", 0.6363, 0.5784, 0.0821], ["O", 0.453, 0.0108, 0.0491], ["O", 0.5649, 0.2385, 0.0944], ["O", 0.2146, 0.6928, 0.8423], ["O", 0.1401, 0.1807, 0.2971], ["O", 0.4115, 0.5363, 0.8191], ["Ti", 0.2367, 0.1127, 0.4056], ["Hf", 0.791, 0.425, 0.5446], ["Ti", 0.895, 0.8847, 0.4152], ["Hf", 0.9268, 0.8893, 0.0791], ["O", 0.732, 0.4002, 0.3677], ["Hf", 0.6493, 0.7825, 0.2815], ["O", 0.1866, 0.4732, 0.9486], ["O", 0.236, 0.2225, 0.8071], ["O", 0.065, 0.8098, 0.9787], ["O", 0.1254, 0.6624, 0.162], ["O", 0.0485, 0.831, 0.3675], ["Hf", 0.1816, 0.0962, 0.6792], ["O", 0.5982, 0.3869, 0.5603], ["Ti", 0.6737, 0.3244, 0.2325], ["O", 0.7775, 0.7634, 0.6923]]}, "structure_after_r2scan": {"lattice_angstrom": [[10.838, -0.275, 0.088], [-0.275, 11.26, -0.007], [0.088, -0.007, 10.876]], "sites_fractional": [["O", 0.7242, 0.4281, 0.0976], ["O", 0.9433, 0.5131, 0.0174], ["O", 0.3233, 0.188, 0.1211], ["O", 0.1898, 0.5617, 0.4199], ["Ti", 0.1368, 0.5141, 0.273], ["Ti", 0.3566, 0.6722, 0.762], ["O", 0.2582, 0.2101, 0.5517], ["Ti", 0.5513, 0.4733, 0.7141], ["O", 0.7372, 0.5093, 0.7026], ["O", 0.8295, 0.8154, 0.2121], ["Hf", 0.35, 0.6392, 0.4713], ["O", 0.4077, 0.8068, 0.8519], ["Ti", 0.1523, 0.1211, 0.1357], ["O", 0.2034, 0.0349, 0.9829], ["O", 0.9988, 0.4227, 0.2448], ["Hf", 0.4395, 0.2853, 0.5211], ["Hf", 0.401, 0.3744, 0.1273], ["Ti", 0.4521, 0.9946, 0.6422], ["O", 0.2584, 0.4294, 0.2134], ["Hf", 0.1577, 0.8441, 0.5285], ["O", 0.2751, 0.781, 0.3784], ["Ti", 0.7482, 0.0774, 0.239], ["O", 0.1169, 0.0248, 0.5034], ["Hf", 0.4637, 0.0919, 0.2176], ["O", 0.5673, 0.7568, 0.1024], ["O", 0.2128, 0.5109, 0.6832], ["O", 0.0107, 0.1455, 0.7271], ["O", 0.2991, 0.7396, 0.6148], ["O", 0.4246, 0.4792, 0.4493], ["O", 0.0631, 0.9679, 0.17], ["O", 0.4182, 0.361, 0.6905], ["O", 0.8537, 0.0327, 0.3494], ["O", 0.7612, 0.1385, 0.8319], ["Hf", 0.2749, 0.3983, 0.8186], ["O", 0.9675, 0.4937, 0.5346], ["O", 0.2948, 0.9964, 0.2694], ["O", 0.6152, 0.9093, 0.8991], ["O", 0.796, 0.0179, 0.0699], ["O", 0.669, 0.6081, 0.2461], ["O", 0.8163, 0.2279, 0.1824], ["Ti", 0.6433, 0.2566, 0.9285], ["Ti", 0.5881, 0.5226, 0.389], ["Hf", 0.3607, 0.1472, 0.9286], ["Hf", 0.1977, 0.8337, 0.2233], ["O", 0.3341, 0.0155, 0.7832], ["O", 0.5534, 0.8742, 0.6074], ["O", 0.5074, 0.1361, 0.5867], ["Ti", 0.0491, 0.5431, 0.6669], ["O", 0.9601, 0.6313, 0.8133], ["Hf", 0.9344, 0.3459, 0.0952], ["Ti", 0.7527, 0.9951, 0.9034], ["O", 0.6203, 0.4006, 0.8603], ["O", 0.3187, 0.9707, 0.548], ["O", 0.8316, 0.3172, 0.9238], ["O", 0.3075, 0.8243, 0.0673], ["O", 0.5094, 0.6302, 0.6429], ["O", 0.8837, 0.8982, 0.8849], ["O", 0.5168, 0.6938, 0.3913], ["Ti", 0.4834, 0.8557, 0.0048], ["Hf", 0.8171, 0.498, 0.872], ["O", 0.5333, 0.1625, 0.8546], ["O", 0.3939, 0.1911, 0.3605], ["O", 0.7223, 0.6266, 0.9497], ["Hf", 0.0935, 0.6159, 0.9837], ["O", 0.119, 0.9087, 0.7346], ["O", 0.7379, 0.8181, 0.4377], ["O", 0.7023, 0.5948, 0.4909], ["O", 0.9724, 0.4101, 0.7643], ["Hf", 0.9404, 0.7976, 0.7312], ["Ti", 0.6466, 0.7421, 0.5798], ["O", 0.9372, 0.8899, 0.5678], ["O", 0.6267, 0.1709, 0.3046], ["O", 0.383, 0.3276, 0.949], ["O", 0.8194, 0.2745, 0.6182], ["O", 0.5276, 0.3934, 0.2668], ["O", 0.6011, 0.9615, 0.2413], ["Ti", 0.8957, 0.2501, 0.7569], ["O", 0.4771, 0.5259, 0.0659], ["O", 0.0562, 0.7069, 0.6147], ["Hf", 0.2269, 0.8772, 0.894], ["O", 0.0574, 0.2231, 0.0618], ["Ti", 0.6331, 0.5754, 0.0815], ["O", 0.4541, 0.0119, 0.0437], ["O", 0.5647, 0.2346, 0.0904], ["O", 0.2071, 0.695, 0.8475], ["O", 0.1374, 0.175, 0.2969], ["O", 0.4171, 0.5378, 0.826], ["Ti", 0.2343, 0.1106, 0.4047], ["Hf", 0.7931, 0.4328, 0.5414], ["Ti", 0.8979, 0.8873, 0.4104], ["Hf", 0.9276, 0.889, 0.0776], ["O", 0.739, 0.408, 0.3622], ["Hf", 0.6462, 0.7854, 0.2743], ["O", 0.184, 0.4734, 0.9562], ["O", 0.2352, 0.22, 0.8062], ["O", 0.0659, 0.8028, 0.9948], ["O", 0.1372, 0.6518, 0.1697], ["O", 0.0513, 0.827, 0.365], ["Hf", 0.1756, 0.0926, 0.6809], ["O", 0.5974, 0.3915, 0.5554], ["Ti", 0.6774, 0.326, 0.2308], ["O", 0.7636, 0.7611, 0.6898]]}, "run_times": ["r²SCAN and HSE06 on the channel's crystal in our DFT code (8 atoms): 279 s on 16 vCPUs (AMD EPYC).", "melt, quench and vibrations of the glass with PET-MAD, 6 runs (102 atoms): 2,140 to 2,190 s each on 4 vCPUs (AMD EPYC).", "r²SCAN relaxation of the glass in our DFT code, 6 runs (102 atoms): 198 to 529 s each on 16 vCPUs (AMD EPYC, Intel Xeon).", "levels of the glass in our DFT code, once with HSE06 and twice with dielectric-dependent PBE0, 6 runs (102 atoms): 435 to 1,007 s each on 16 vCPUs (AMD EPYC, Intel Xeon).", "melt and quench of the insulator on the channel with PET-MAD, 10 runs (238 atoms): 648 to 1,437 s each on 16 vCPUs (AMD EPYC, Intel Xeon).", "r²SCAN relaxation of the stack in our DFT code, 10 runs (238 atoms): 270 to 818 s each on 16 vCPUs (AMD EPYC, Intel Xeon)."]}